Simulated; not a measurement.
{"material": "amorphous C₇₀Si₂₃H₇ at 2.629 g/cm³", "family": "covalent amorphous films", "design": {"base": "C", "second": "H", "second_percent": 7, "third": "Si", "third_percent": 23, "fourth": null, "fourth_percent": 0, "packing": 94}, "nominal_atomic_percent": {"C": 70.0, "H": 7.0, "Si": 23.0}, "method": "One cell of this glass, which learned potentials quenched from the melt and DFT then relaxed. One cell's values scatter about the glass's. Springs hindered gas molecules from forming while it was hot, and where there is Si they also hinder any O from bonding to C or H. The density is an input. So fast a quench leaves far more dangling bonds than a real film has, and the composition may really crystallise or unmix. VASP then calculated the cells in r²SCAN+rVV10 at one k-point, without spin. A learned potential proposes how the ions follow a strain or a field, and directions in which it slides are pinned. That can leave one cell's modulus a fifth too high. The moduli are Voigt's averages, an upper bound. Neighbours are counted within 0.4 Å of the sum of their covalent radii but not across four-membered rings, and their means are over the atoms other than hydrogen. The mean bond length averages each kind of bond's median, and leaves out bonds to hydrogen. The formation energy is from the elements' crystals and molecules, with no correction. The electrons' responses are plain r²SCAN's. The spectrum is of independent electrons on a finer mesh, with the empty bands raised by HSE06's shift. The index is at 633 nm, from ε∞ in a finite field, with that spectrum's dispersion.", "check_against_measurements": {"summary": "Against measurements on deposited films, at their measured densities, this method's mean error, and its root-mean-square error in a change, were: Young's modulus 15% high and 31% (9 cases, and 4 with no value); index 31% high and 76% (10 cases, and 7 with no value); dielectric constant κ 4% low and 23% (13 cases, and 1 with no value). Over amorphous materials of all sorts, they were 1% high and 2% for 50 bond lengths, and 1% high and 13% for 53 coordination numbers. The index did no better than predicting no change. No formation energy or thermal conductivity was compared.", "properties": {"Young's modulus": {"bar": "missed, with an error in a change of 31%, against a bar of 22% and 143% for predicting no change", "least_change_taken_as_resolved": "37%"}, "dielectric constant κ": {"bar": "missed, with an error in a change of 23%, against a bar of 15% and 40% for predicting no change", "least_change_taken_as_resolved": "27%"}, "mean bond length": {"bar": "missed, with an error in a change of 2.7% among films, against a bar of 2% and 22% for predicting no change", "least_change_taken_as_resolved": "4%"}, "mean coordination number": {"bar": "missed, with an error in a change of 13% (15% among films), against a bar of 10% and 69% for predicting no change", "least_change_taken_as_resolved": "17%"}}, "failed": {"refractive index": "an error in a change of 76%, against a bar of 3.5% and 18% for predicting no change"}}, "atoms_in_the_cell": {"C": 74, "H": 8, "Si": 24}, "density_g_per_cm3": 2.629, "youngs_modulus_gpa": 274.503, "mean_coordination": 3.673, "mean_bond_length_angstrom": 1.733, "formation_energy_ev_per_atom": 0.47, "pressure_gpa": -0.616, "bulk_modulus_gpa": 158.013, "shear_modulus_gpa": 113.388, "failures": [], "structure_from_the_learned_potential": {"cubic_cell_side_angstrom": 9.974, "positions_angstrom": {"C": [[7.871, 0.404, 3.533], [6.924, 6.927, 2.483], [0.816, 2.797, 9.365], [4.57, 2.227, 7.794], [6.042, 7.108, 6.59], [5.163, 3.117, 3.738], [7.322, 1.699, 3.523], [9.899, 5.346, 9.791], [5.655, 9.338, 3.419], [1.696, 6.818, 5.099], [2.456, 2.666, 6.587], [3.708, 3.183, 3.834], [1.566, 2.45, 2.847], [5.107, 5.587, 3.823], [3.776, 5.503, 4.408], [5.787, 0.234, 7.269], [9.224, 0.341, 8.701], [6.171, 4.621, 8.25], [6.462, 8.384, 8.697], [7.093, 4.421, 2.956], [0.316, 9.689, 8.036], [1.376, 8.071, 4.226], [9.771, 6.34, 3.633], [1.521, 4.446, 4.032], [6.75, 5.925, 6.05], [9.806, 6.24, 1.069], [9.624, 4.017, 2.184], [2.82, 4.599, 8.154], [6.053, 6.091, 0.347], [6.689, 4.633, 6.808], [7.066, 9.213, 3.535], [3.748, 0.628, 6.084], [1.443, 0.694, 5.414], [7.665, 5.6, 2.46], [5.613, 6.833, 3.287], [2.701, 8.924, 4.234], [3.8, 7.935, 4.507], [7.964, 6.075, 5.329], [6.171, 8.659, 0.14], [2.976, 2.187, 3.189], [2.084, 3.863, 7.151], [5.78, 4.374, 3.581], [7.806, 7.873, 3.336], [6.253, 7.138, 8.095], [6.805, 7.331, 0.916], [5.082, 0.699, 3.285], [2.724, 8.895, 8.745], [6.187, 5.964, 8.855], [9.329, 0.119, 3.46], [9.153, 5.512, 2.293], [0.73, 7.38, 2.942], [1.607, 9.747, 8.782], [5.7, 1.428, 7.968], [2.667, 0.132, 5.232], [0.813, 5.668, 4.577], [2.866, 7.856, 7.62], [6.893, 1.564, 8.844], [6.972, 9.457, 7.732], [1.235, 6.512, 1.653], [7.827, 0.497, 8.407], [5.884, 1.858, 3.538], [1.202, 3.977, 2.523], [3.137, 6.658, 4.739], [3.744, 1.051, 2.685], [4.313, 3.763, 0.729], [1.966, 4.945, 1.498], [3.63, 1.863, 6.795], [1.259, 1.986, 6.016], [0.038, 8.845, 6.809], [3.49, 4.943, 1.429], [4.789, 9.746, 6.449], [4.976, 8.026, 3.614], [3.009, 4.329, 4.23], [8.55, 6.936, 4.379]], "H": [[3.899, 5.038, 2.41], [6.369, 3.765, 6.224], [1.806, 7.148, 0.978], [0.259, 5.301, 5.444], [6.575, 7.936, 6.119], [7.504, 8.981, 6.922], [9.037, 8.38, 6.949], [5.272, 1.248, 0.712]], "Si": [[6.791, 0.466, 0.544], [7.277, 3.326, 9.363], [3.258, 6.304, 8.513], [0.399, 3.053, 7.445], [1.198, 7.338, 6.893], [8.6, 4.814, 6.628], [4.186, 6.471, 0.555], [9.346, 3.613, 0.283], [3.84, 1.901, 0.929], [4.45, 3.81, 8.738], [4.359, 7.983, 6.331], [3.897, 8.738, 0.355], [0.225, 9.393, 4.987], [6.175, 4.288, 1.13], [1.571, 4.492, 9.685], [9.466, 6.293, 8.266], [1.718, 1.28, 9.93], [8.437, 3.173, 3.42], [0.71, 0.888, 2.239], [9.35, 8.544, 2.406], [2.7, 9.543, 2.361], [0.552, 2.888, 4.517], [8.649, 7.581, 0.188], [9.131, 0.166, 0.556]]}}, "structure_relaxed_by_dft": {"cubic_cell_side_angstrom": 9.974, "positions_angstrom": {"C": [[7.866, 0.384, 3.572], [6.907, 6.91, 2.405], [0.802, 2.791, 9.317], [4.556, 2.2, 7.842], [6.059, 7.164, 6.501], [5.172, 3.099, 3.833], [7.312, 1.677, 3.606], [9.964, 5.322, 9.775], [5.654, 9.325, 3.402], [1.693, 6.818, 5.084], [2.46, 2.696, 6.639], [3.723, 3.173, 3.92], [1.576, 2.428, 2.87], [5.164, 5.591, 3.924], [3.797, 5.506, 4.475], [5.833, 0.291, 7.202], [9.271, 0.349, 8.686], [6.101, 4.632, 8.192], [6.43, 8.403, 8.612], [7.108, 4.379, 3.049], [0.336, 9.654, 8.028], [1.357, 8.061, 4.227], [9.748, 6.307, 3.605], [1.519, 4.436, 4.059], [6.644, 5.927, 5.921], [9.817, 6.219, 1.049], [9.642, 4.0, 2.183], [2.873, 4.623, 8.25], [5.886, 6.152, 0.297], [6.603, 4.637, 6.738], [7.073, 9.189, 3.514], [3.761, 0.676, 6.054], [1.439, 0.707, 5.471], [7.615, 5.536, 2.309], [5.617, 6.824, 3.289], [2.674, 8.936, 4.204], [3.774, 7.946, 4.473], [7.924, 6.068, 5.265], [6.112, 8.663, 0.109], [2.993, 2.188, 3.25], [2.119, 3.91, 7.19], [5.823, 4.346, 3.656], [7.788, 7.854, 3.25], [6.197, 7.204, 7.999], [6.742, 7.315, 0.827], [5.086, 0.693, 3.301], [2.777, 8.898, 8.733], [5.77, 6.024, 8.729], [9.336, 0.147, 3.54], [9.14, 5.489, 2.263], [0.722, 7.357, 2.938], [1.634, 9.712, 8.781], [5.727, 1.454, 7.945], [2.662, 0.161, 5.221], [0.79, 5.654, 4.583], [2.981, 7.828, 7.646], [6.914, 1.617, 8.833], [6.993, 9.494, 7.697], [1.231, 6.496, 1.653], [7.846, 0.517, 8.437], [5.874, 1.842, 3.607], [1.212, 3.971, 2.549], [3.127, 6.668, 4.718], [3.741, 1.053, 2.755], [4.362, 3.757, 0.803], [1.972, 4.917, 1.543], [3.637, 1.881, 6.812], [1.265, 2.021, 6.06], [0.08, 8.791, 6.816], [3.499, 4.911, 1.515], [4.828, 9.807, 6.386], [4.983, 8.023, 3.612], [3.016, 4.329, 4.29], [8.511, 6.901, 4.314]], "H": [[3.915, 4.936, 2.504], [6.246, 3.776, 6.149], [1.822, 7.132, 0.98], [0.238, 5.298, 5.465], [6.621, 7.981, 6.039], [7.566, 9.043, 6.893], [9.086, 8.298, 6.955], [4.973, 1.125, 0.492]], "Si": [[6.86, 0.428, 0.509], [7.291, 3.406, 9.312], [3.639, 6.277, 8.484], [0.402, 3.127, 7.436], [1.285, 7.302, 6.925], [8.515, 4.814, 6.608], [4.093, 6.499, 0.717], [9.359, 3.617, 0.271], [3.78, 1.938, 0.964], [4.455, 3.76, 8.804], [4.382, 8.051, 6.289], [3.928, 8.753, 0.38], [0.228, 9.4, 5.027], [6.308, 4.429, 1.116], [1.627, 4.454, 9.695], [9.515, 6.245, 8.23], [1.631, 1.257, 9.945], [8.433, 3.134, 3.448], [0.665, 0.875, 2.207], [9.387, 8.584, 2.434], [2.683, 9.585, 2.343], [0.59, 2.853, 4.511], [8.598, 7.495, 0.108], [9.116, 9.835, 0.493]]}}, "run_times": ["melt and quenches on learned NEPs in LAMMPS, and an anneal on PET-MAD-S 1.6, 6 runs (102 to 106 atoms): 4,382 to 6,013 s each on 4 vCPUs (AMD EPYC).", "r²SCAN+rVV10 relaxation in VASP, 4 runs (102 to 106 atoms): 335 to 542 s each on 16 vCPUs (AMD EPYC, Intel Xeon).", "r²SCAN response to a field in VASP (102 atoms): 2,210 s on 16 vCPUs (AMD EPYC).", "r²SCAN+rVV10 force constants in VASP (102 atoms): 514 s on 16 vCPUs (AMD EPYC).", "r²SCAN+rVV10 elastic constants in VASP, 4 runs (102 to 106 atoms): 585 to 1,429 s each on 16 vCPUs (AMD EPYC, Intel Xeon).", "HSE06 levels in VASP, 3 runs (102 to 106 atoms): 55 to 143 s each on 16 vCPUs (AMD EPYC, Intel Xeon).", "r²SCAN optical spectrum in VASP, 3 runs (102 to 106 atoms): 212 to 461 s each on 16 vCPUs (AMD EPYC, Intel Xeon).", "r²SCAN response to a field in VASP, with no result, 2 runs: 41 to 50 s each on 16 vCPUs (AMD EPYC)."]}